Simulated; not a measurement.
{"formula": "Rb3AuHCl", "space_group": "P2_1/m", "property": "refractive index and optical absorption", "method": {"name": "r²SCAN+rVV10 by independent particles, moved to HSE06's gap, without excitons, local fields, phonons or spin–orbit coupling", "program": "dft", "known_error": "In our tests on 54 crystals with direct gaps over 1.2 eV, it missed the refractive index measured below the gap by 3% on average, while Abbe numbers were about a quarter too high, and absorption near the edge was often only half the measured."}, "notes": ["If p, d or f levels of Au form a band edge, spin–orbit coupling mixes them, which can brighten a weak or forbidden transition, though not one that parity forbids.", "The onsets share the error of HSE06's gap. In our tests on 150 semiconductors to which it gave 1 to 4 eV, HSE06 missed the measured gap by 0.3 eV on average, and was up to about 1 eV too narrow in ionic ones.", "Coordinates of k are in the reciprocal axes of the conventional cell.", "The remaining notes are on the crystal's structure and ground state.", "In our tests on compounds of Rh, Ir, Pd, Pt or Au with oxygen or a halogen, the gap in r²SCAN+rVV10 was typically 30 to 50% narrower than HSE06's, which may itself be too wide."], "caution": "Some of these results are doubtful; see the notes after them.", "structure": {"cell": {"a": 7.912, "b": 4.504, "c": 11.734, "beta": 102.14}, "sites": [["Rb", "2e", 0.0433, 0.25, 0.1706], ["Rb", "2e", 0.2193, 0.25, 0.5185], ["Rb", "2e", 0.5632, 0.25, 0.174], ["Au", "2e", 0.6491, 0.25, 0.6784], ["H", "2e", 0.8724, 0.25, 0.3596], ["Cl", "2e", 0.2372, 0.25, 0.9508]], "relaxed_in": "r²SCAN+rVV10", "starting_structure": "a calculated one from the Alexandria database"}, "values": {"refractive_index_at_long_wavelengths": 1.79, "electronic_permittivity": 3.2, "refractive_index_at_589_nm": 1.87, "refractive_index_at_589_nm_by_polarisation": {"nearly perpendicular to the ab plane": 1.84, "at 7° from a": 1.87, "along b": 1.9}, "birefringence_at_long_wavelengths": 0.037, "birefringence_at_589_nm": 0.058, "abbe_number": 12, "onset_of_direct_absorption_at_1_per_μm_eV": 3.27, "onset_above_band_gap_eV": 0.08, "onset_of_direct_absorption_at_10_per_μm_eV": 3.76, "direct_absorption_at_589_nm_per_μm": 0, "efficiency_of_an_ideal_solar_cell_0.5_μm_thick_by_direct_absorption_percent": 2.4}, "ground_state": {"method": "r²SCAN+rVV10", "program": "dft", "energy_above_hull_meV_per_atom": 59, "magnetic_order": "none"}, "notes_on_the_results": {"notes": ["Every transition is moved up by 0.62 eV, which makes the least direct gap 3.27 eV, as in HSE06. The band gap in HSE06 is 3.18 eV, and without phonons nothing is absorbed between the two.", "The transition across r²SCAN+rVV10's least direct gap, at a point near k = (0.49, 0.49, −0.02), is weak: its Kane energy 2|p|²/m is 0.64 eV, as a mean over polarisations. Several states lie at each end, and the Kane energy is summed over those at one end. The first transition at that point whose mean Kane energy is 1 eV or more lies 0.83 eV higher.", "The polarisations' onsets lie close together: their spread, from where one reaches 1 per μm to where all do, is 0.03 eV.", "Up to 10 eV, the mean ε₂, smoothed by 0.1 eV, has 5 peaks, of which the lowest in energy and the most prominent are 4.0 at 4.3 eV, 3.8 at 4.8 eV, 4.7 at 5.4 eV and 2.9 at 6.2 eV.", "Sunlight (AM1.5G) offers 1.1 mA/cm² above the band gap of 3.18 eV, of which a film 500 nm thick on a mirror, with no reflection at its front, absorbs 0.9 by direct transitions. With only the radiative loss of a perfect absorber with that gap, a film's efficiency would be 2.4%.", "Spin–orbit coupling, which is left out, narrows the least direct gap by 0.09 eV, and may move the onsets by as much."]}, "run_times": {"this_property": ["HSE06 single point with band energies (12 atoms, 30 k-points, bands at 8 k-points): 25 s on 16 vCPUs (Intel Xeon).", "r²SCAN+rVV10 single point with independent-particle optics (12 atoms, 36 k-points, 18-point k-mesh for the optics, 125 bands, k·p interpolation between the k-points): 58 s on 4 vCPUs (Intel Xeon).", "r²SCAN+rVV10 single point with independent-particle optics (12 atoms, 36 k-points, 1 k-point for the optics, 29 empty bands): 38 s on 4 vCPUs (Intel Xeon).", "Together these used 13 vCPU-minutes."]}}